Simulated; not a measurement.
{"formula": "FeS2", "space_group": "Pa-3", "property": "the cohesive energy", "method": {"name": "diffusion Monte Carlo on cohesion, starting from the crystal as relaxed in r²SCAN", "program": "QMCPACK 4.4.0; Quantum ESPRESSO 7.5", "as_run": ["QMCPACK calculated the energy by diffusion Monte Carlo, with the nodes of LDA's orbitals, for the structure that r²SCAN relaxed, and moved no atom."], "by_quantity": ["cohesive energy: diffusion Monte Carlo"], "in_general": "Fixed-node diffusion Monte Carlo on LDA's orbitals with ccECP pseudopotentials, extrapolated from two supercells and two time steps, without vibrations or spin–orbit coupling. In our tests this set-up missed twelve simple crystals' measurements without zero-point energy (Goldzak et al., 2022) by 0.05 eV per atom on average and 0.12 at most. r²SCAN's average was 0.06. This set-up missed some compounds of Ti or later groups' metals by up to 0.8. Quantum ESPRESSO gives the crystal's orbitals and size corrections, and QMCPACK its energy. The free atoms are QMCPACK's on PySCF's orbitals, or PySCF's alone for H, Li, Be, Na and Mg. Our own scripts extrapolate the energies.", "caveats": ["In our tests, compounds of V, Cr and Fe were bound too weakly, by up to 2.4 eV for each such atom, so the cohesive energy of FeS₂ may be up to 0.80 eV per atom too low, beyond its error.", "Spin–orbit coupling, which is left out, lowers the free atoms by about 0.04 eV per atom, by measured or calculated levels, so the cohesive energy of FeS₂ is too high by up to about that much, here and in a functional alike.", "The error is that of the walks' statistics and of the extrapolation from two supercells to an endless crystal, with an allowance for the fixed nodes and the pseudopotentials. That allowance, 0.06 eV per atom, mostly cancels between two forms of one formula. But a run scatters by about 0.02, or about its statistical error where that is larger, and such scatter doesn't cancel."]}, "notes": ["QMCPACK calculated the energy by diffusion Monte Carlo, with the nodes of LDA's orbitals, for the structure that r²SCAN relaxed, and moved no atom.", "The error is that of the walks' statistics and of the extrapolation from two supercells to an endless crystal, with an allowance for the fixed nodes and the pseudopotentials. That allowance, 0.06 eV per atom, mostly cancels between two forms of one formula. But a run scatters by about 0.02, or about its statistical error where that is larger, and such scatter doesn't cancel. The statistical error is a chosen aim, which longer walks would lower."], "caution": "Some of these results are doubtful; see the notes after them.", "values": {"cohesive_energy_by_diffusion_Monte_Carlo_in_eV_per_atom": 3.17, "correction_by_diffusion_Monte_Carlo_to_the_cohesive_energy_in_eV_per_atom": null}, "structure": {"cell": {"a": 5.403}, "sites": [["Fe", "4a", 0, 0, 0], ["S", "8c", 0.385, 0.385, 0.385]], "relaxed_in": "r²SCAN", "starting_structure": "a measured one from the Crystallography Open Database"}, "notes_on_the_results": {"notes": ["Cohesive energy by diffusion Monte Carlo: 3.17 ± 0.11 eV per atom, from free atoms with the same pseudopotentials, without zero-point motion.", "r²SCAN itself gives 4.03 eV per atom. The difference, −0.86, doesn't count as a correction, since this set-up may have a larger error for such a compound.", "The walks were in supercells of 12 and 36 atoms at a time step of 0.025 Ha⁻¹, and in the smaller at 0.05 too. Their cohesive energies were first corrected in LDA, by −0.034 and +0.052 eV per atom for their k-points, and by −0.736 and −0.245 for their size, after Kwee, Zhang and Krakauer (2008). The extrapolation to an endless crystal then changes the larger's by −0.068, and that to no time step by −0.064. The walks' statistics alone give an error of 0.050. In our tests, compounds of V, Cr and Fe were bound too weakly, by up to 2.4 eV for each such atom, so the cohesive energy of FeS₂ may be up to 0.80 eV per atom too low, beyond its error. Spin–orbit coupling, which is left out, lowers the free atoms by about 0.04 eV per atom, by measured or calculated levels, so the cohesive energy of FeS₂ is too high by up to about that much, here and in a functional alike."], "on_the_method": {"uncertainty_of_the_calculation": {"cohesive energy": "0.11 eV per atom"}}}, "run_times": {"this_calculation": ["Quantum ESPRESSO, LDA ground states without and with the KZK finite-size correction (12 atoms, 4×4×4 k-mesh, 400 Ry cutoff): 12 min on 16 vCPUs (AMD EPYC)."]}}